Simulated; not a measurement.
{"property": "capture of carriers at a defect's level", "host": "wurtzite AlN", "formula": "AlN", "space_group": "P6_3mc", "defect": "B on a site of Al next to a vacancy of Al", "symbol": "B_Al–v_Al", "level": "(+1/0)", "series": ["Capture at the levels of B_Al–v_Al in wurtzite AlN", "Capture at the (+1/0) level of B_Al in wurtzite AlN, alone and with a neighbouring defect", "Capture at the (+1/0) level of v_Al in wurtzite AlN, alone and with a neighbouring defect"], "method": "Every value is calculated by DFT, and not measured, in our plane-wave PAW DFT code. Each is under its method's name: the screened hybrid HSE06; DD-r²SCAN, which is r²SCAN with a share of 1/ε∞ = 0.236 of unscreened exact exchange; the middle-range hybrid HISS; or plain r²SCAN, whose gap is too narrow. The cell has 160 sites, on r²SCAN's lattice, with one mean-value k-point and smooth cutoffs centred on 480 eV (HSE06 and HISS) and 510 eV (DD-r²SCAN and r²SCAN). Each charge's start came from a search of many sites, shapes and spins in r²SCAN and HSE06, on an earlier build. HSE06 relaxed those starts. To find two states that a downhill path joins, one charge's structure is then given the other charge and relaxed. Each method relaxed both states at those spins, and followed each along the line through the minima, with closed shells kept unpolarised. Lower electronic states were searched for at both minima's structures, and not at the other points. The points take a looser SCF tolerance than the default, which moved a test's energy by under 0.2 meV. Where the carrier leaves its orbital on the defect, the difference of the two curves is extended as a straight line. Levels have Kumagai and Oba's correction (Phys. Rev. B 89, 195205), and count from that method's own band edges. The ions beyond the cell are added, as a second vibration that a point charge displaces, to the relaxation energies, Huang–Rhys factors, light, barriers and cross-sections. Cross-sections follow Alkauskas, Yan and Van de Walle (Phys. Rev. B 90, 075202), on each method's anharmonic curves. All take HSE06's electron–phonon coupling with the bands within 26 meV of the edge, uncorrected for the cell's charge, and a point charge's Sommerfeld factor at HSE06's harmonic mean mass. That analysis is by our own code. There is no spin–orbit coupling, dispersion term, vibrational entropy or narrowing of the gap by vibrations.", "lab_check": {"result": "This kind missed most of the marks that were set before it was compared with measurements. Only its levels passed. The figures are HSE06's, mostly for Si, Ge and GaN, and no gate oxide or silicon nitride was checked.", "levels": "Passed in HSE06 and DD-r²SCAN, and missed in the other two. 55 of 57 were found, and missed by 0.13 eV on average (10% of the gap), and by up to 0.67. DD-r²SCAN's missed by 0.13, HISS's by 0.18 and r²SCAN's by 0.28. Differences within a host missed by 0.14 eV, which is 90% of their mean size, though those over 0.2 eV had the right sign in 93% of pairs. The only three in oxides (Ga₂O₃ and ZnO) were all about 0.4 eV too shallow (34 to 71% of their depth). HSE06's gaps of GaN and AlN are 8% too narrow, and the other hybrids' 5 to 16% too wide. Oxides' gaps may be further off.", "relaxation_energies": "Missed. 20 were too large by 0.17 eV on average (53% of the measured mean), as an offset and not a factor, and the other hybrids' were larger still. In GaN about 0.07 eV of that comes from how the measured ones are defined. Changes within a host were good to 28%, and those over 0.1 eV had the right sign in 96% of pairs. Ten phonon energies were 37% too low, largely as they leave out the ions beyond the cell.", "light": "Missed. All 16 energies were too low, by 0.45 eV on average (17%; DD-r²SCAN's missed by 12% and HISS's by 11%) and by up to 1.3 in ZnO, though changes over 0.2 eV within a host all had the right sign. Ten widths in GaN were within 11% on average, but their order was unreliable.", "cross_sections": "Missed badly. 30 of 44 got a value. The 16 that release under three times their relaxation energy were off by a median factor of 10, and by up to 10⁵. The other 14 were off by a median factor of about 6,000, and by up to 10¹⁰ or more, nearly all too low, as were all 7 at attractive centres.", "barriers": "Missed. The cross-sections' own had a value for only 11, which missed by 0.02 eV on average, or as much as their size. Of the 16 classical barriers on the curves, 8 were under 0.1 eV, and the rest were 0.12 to 2.3 eV. So a high barrier or a small cross-section here doesn't show that the real capture is slow."}, "known_error": "A random sample, of 69 levels of 25 defects, was repeated in HSE06 in a cell about twice as large, at one k-point. In gaps over 2 eV the levels moved by 0.3% of the gap on average, the relaxation energies by 1.5% of their mean and the barriers by 5% of theirs. In narrower gaps those were 1.3%, 7% and 27%, the last mostly in a few cases. Cross-sections typically moved under twofold, but at worst by over 10⁵ (in Ge). By the later, fuller set of those repeats, about one in nine distances between the minima, and one in seven Huang–Rhys factors, moved by 10% or more. Searching 26 crossings in all coordinates changed their barriers by about 20% of their mean, and lowered 5 by over 0.1 eV. In a small cell, VASP's HSE06 repeated 172 sums of the two relaxation energies to 0.3% of their mean in the wider gaps, and to 0.5% in the narrower. In one more it ended in another electronic state, and was 55% higher. A barrier that rests on an extended curve is rough. Searching 61 defects again, with three times the random moves, found a lower state at 7 of their 183 stable charges (4%).", "definitions": "Q is the mass-weighted distance along the straight line from the higher charge's minimum (x = 0) to the lower's (x = 1). A charge's relaxation energy is its energy at the other's structure above its own minimum. Its phonon energy is from the cell's curvature along Q about that minimum, and its Huang–Rhys factor counts the phonons in its relaxation. A barrier on the curves is the least classical energy at which the two states meet, with the carrier at its band's edge. Tunnelling or a crossing off the line can make a real activation energy far lower, and a repulsive centre's field adds to it. Marcus's is (released − λ)²/4λ, for the mean relaxation energy λ, where the two are within twofold. A capture is inverted if it releases more than the final charge's relaxation energy. Light's energies are vertical ones, between the level and that band's edge. They're given where they lie in the gap and both charges keep the carrier on the defect, and don't show that it glows. A width is at half height, for a Gaussian. It takes one vibration along the line for all those in the cell, and so is narrower than they would give wherever soft and stiff ones both take part. A cross-section is for direct capture by many phonons alone, into one final structure, and is the coefficient over √(3kT/m), with the density-of-states mass. It leaves out capture through excited or hydrogen-like states, other vibrations, Auger capture and light, so a real one can be far larger. The carrier is taken to be in its band, though many oxides trap holes by themselves. A host's atom between the sites, with an empty site beside it, has sometimes just swung aside by about 1 Å, with its bonds whole. A small v is a vacancy.", "notes_with_values_in_HSE06_unless_they_name_another_method": ["Some of these results are doubtful; see the notes after them."], "band_gap_eV": {"HSE06": 5.59, "DD-r²SCAN": 6.65, "HISS": 6.62, "r²SCAN": 4.91}, "level_above_valence_band_eV": {"HSE06": 1.09, "DD-r²SCAN": 1.71, "HISS": 1.72, "r²SCAN": 0.42}, "distance_between_the_minima_u½Å": {"HSE06": 0.95, "DD-r²SCAN": 1.04, "HISS": 1.09, "r²SCAN": 0.83}, "longest_move_of_an_atom_Å": {"HSE06": 0.09, "DD-r²SCAN": 0.1, "HISS": 0.1, "r²SCAN": 0.06}, "part_of_each_relaxation_energy_from_ions_beyond_the_cell_eV": 0.2, "states": [{"charge": 1, "net_spin_μB": 2, "structure_in_HSE06": "One B lies on a 4-fold site of Al, with 4 N at 1.59 to 1.66 Å. A 4-fold site of Al is empty, 3.19 Å from the B.", "relaxation_energy_eV": {"HSE06": 0.5, "DD-r²SCAN": 0.68, "HISS": 0.79, "r²SCAN": 0.41}, "phonon_energy_meV": {"HSE06": 53, "DD-r²SCAN": 61, "HISS": 64, "r²SCAN": 51}, "Huang_Rhys_factor": {"HSE06": 7.4, "DD-r²SCAN": 9.8, "HISS": 11.0, "r²SCAN": 5.9}}, {"charge": 0, "net_spin_μB": 3, "structure_in_HSE06": "One B lies on a 4-fold site of Al, with 4 N at 1.59 to 1.66 Å. A 4-fold site of Al is empty, 3.18 Å from the B.", "relaxation_energy_eV": {"HSE06": 0.47, "r²SCAN": 0.42}, "phonon_energy_meV": {"HSE06": 51, "DD-r²SCAN": 57, "HISS": 63, "r²SCAN": 52}, "Huang_Rhys_factor": {"HSE06": 7.1, "DD-r²SCAN": 7.9, "HISS": 8.7, "r²SCAN": 6.0}}], "electron_capture": {"reaction": "B_Al–v_Al(+1) + e⁻ → B_Al–v_Al(0)", "centre": "attractive", "energy_released_eV": {"HSE06": 4.51, "DD-r²SCAN": 4.93, "HISS": 4.9, "r²SCAN": 4.49}, "barrier_rests_on_an_extended_curve_in": "DD-r²SCAN and HISS", "barrier_on_the_curves_eV": {"HSE06": "over 2.5", "DD-r²SCAN": "over 2.5", "HISS": "over 2.5", "r²SCAN": "over 2.5"}, "Marcus's_barrier_eV": {"HSE06": "over 2.5", "DD-r²SCAN": "over 2.5", "HISS": "over 2.5", "r²SCAN": "over 2.5"}, "emitted_light_eV": {"HSE06": 4.04, "DD-r²SCAN": 4.39, "HISS": 4.26, "r²SCAN": 4.07}, "its_width_at_0_K_eV": {"HSE06": 0.44, "r²SCAN": 0.43}, "absorbed_light_that_frees_the_carrier_eV": {"HSE06": 5.01, "DD-r²SCAN": 5.62, "HISS": 5.69, "r²SCAN": 4.9}, "doubts_on_the_cross_section": "In HSE06 the capture releases over three times its relaxation energy, where one vibration gives far too little, and other routes usually take over. The coupling along the line is very weak, as it is where symmetry forbids it, so other vibrations, or a band just past the edge, may carry the capture. An attractive centre often captures much faster through its hydrogen-like states.", "direct_multiphonon_cross_section_at_300_K_cm²": {"HSE06": "under 1e-24", "DD-r²SCAN": "under 1e-24", "HISS": "under 1e-24", "r²SCAN": "under 1e-24"}, "in_HSE06": {"coupling_eV_per_u½Å": 0.0034, "coupling_taken_at": "B_Al–v_Al(+1)", "Sommerfeld_factor_at_300_K": 11.0}}, "hole_capture": {"reaction": "B_Al–v_Al(0) + h⁺ → B_Al–v_Al(+1)", "centre": "neutral", "energy_released_eV": {"HSE06": 1.09, "DD-r²SCAN": 1.71, "HISS": 1.72, "r²SCAN": 0.42}, "barrier_rests_on_an_extended_curve_in": "DD-r²SCAN", "barrier_on_the_curves_eV": {"r²SCAN": 0.0}, "Marcus's_barrier_eV": {"HSE06": 0.19, "DD-r²SCAN": 0.49, "HISS": 0.35, "r²SCAN": 0.0}, "emitted_light_eV": {"HSE06": 0.59, "DD-r²SCAN": 1.03, "HISS": 0.93}, "its_width_at_0_K_eV": {"HSE06": 0.47, "DD-r²SCAN": 0.55, "HISS": 0.59}, "absorbed_light_that_frees_the_carrier_eV": {"HSE06": 1.56, "DD-r²SCAN": 2.26, "HISS": 2.36, "r²SCAN": 0.84}, "direct_multiphonon_cross_section_at_300_K_cm²": {"HSE06": 5.2e-16, "DD-r²SCAN": 2.2e-17, "HISS": 1e-16, "r²SCAN": 6.4e-15}, "its_range_among_the_hybrids_in_decades": 1.4, "in_HSE06": {"coupling_eV_per_u½Å": 0.049, "coupling_taken_at": "B_Al–v_Al(+1)", "Sommerfeld_factor_at_300_K": 1.0, "coefficient_at_300_K_cm³_per_s": 4.9e-09, "cross_section_cm²": {"150 K": 5.5e-16, "450 K": 6.2e-16}, "its_activation_energy_near_300_K_eV": 0.01}}, "agreement_between_methods": {"the_level_lies": {"in the gap's lower half": "HSE06, DD-r²SCAN, HISS and r²SCAN"}, "the_lower_barrier_on_the_curves_is": {"the hole's": "HSE06, DD-r²SCAN, HISS and r²SCAN"}, "the_electron's_capture_is": {"inverted": "HSE06, DD-r²SCAN, HISS and r²SCAN"}, "the_hole's_capture_is": {"inverted": "HSE06, DD-r²SCAN, HISS and r²SCAN"}, "range_of_λ_among_the_hybrids_as_percent_of_its_mean": 38}, "atoms_in_HSE06": {"bonds_and_near_distances_that_change_most_Å_from_+1_to_0": ["N7–N5 3.460 → 3.336", "N5–N6 3.436 → 3.321", "N7–N6 3.523 → 3.444", "Al3–N5 1.894 → 1.846", "Al2–N5 1.892 → 1.846", "Al1–N5 1.891 → 1.847", "Al3–N10 1.894 → 1.921", "Al2–N9 1.890 → 1.917", "Al1–N8 1.916 → 1.943"], "shortest_distances_between_a_vacancy's_neighbours_Å": ["N–N 3.44 → 3.32 (3.07 in the perfect crystal)", "N–N 3.46 → 3.34 (3.07 in the perfect crystal)", "N–N 3.49 → 3.41 (3.07 in the perfect crystal)", "N–N 3.52 → 3.44 (3.11 in the perfect crystal)", "N–N 3.56 → 3.52 (3.11 in the perfect crystal)", "N–N 3.82 → 3.77 (3.11 in the perfect crystal)"], "columns": "atom | place at x = 0, in Å from the defect's middle | move to x = 1, in Å | moments at x = 0 and 1, in μB | Bader charges likewise", "nearest_atoms": ["B1 | -1.59 0.01 0.02 | 0.01 0.00 0.00 | 0.02 0.02 | 2.19 2.19", "N1 | -0.43 -0.90 -0.59 | 0.01 0.01 0.00 | 0.72 0.69 | -1.70 -1.74", "N2 | -1.53 0.00 1.67 | 0.00 0.00 0.00 | 0.01 0.00 | -2.39 -2.40", "N3 | -2.92 -0.80 -0.54 | -0.01 0.00 0.00 | 0.08 0.07 | -2.34 -2.34", "N4 | -1.53 1.57 -0.54 | 0.00 0.00 0.00 | 0.01 0.00 | -2.38 -2.39", "N5 | 1.60 0.00 2.10 | 0.01 0.00 -0.09 | -0.69 0.38 | -1.75 -2.11", "N6 | 1.60 2.02 -0.68 | 0.00 -0.04 0.02 | 0.73 0.64 | -1.74 -1.85", "N7 | 3.38 -1.02 -0.69 | -0.04 0.03 0.02 | 0.73 0.62 | -1.74 -1.87", "Al1 | -0.03 -0.91 2.41 | 0.06 0.03 -0.03 | -0.02 0.02 | 2.48 2.48", "Al2 | 1.60 1.85 2.49 | 0.00 -0.06 -0.03 | -0.02 0.01 | 2.48 2.48", "Al3 | 3.20 -0.93 2.48 | -0.05 0.03 -0.03 | -0.02 0.01 | 2.48 2.48", "N8 | 0.02 -0.89 4.32 | -0.01 -0.01 0.00 | -0.04 0.02 | -2.45 -2.47", "N9 | 1.59 1.80 4.38 | 0.00 0.01 -0.01 | -0.03 0.01 | -2.46 -2.48", "N10 | 3.15 -0.91 4.38 | 0.01 0.00 -0.01 | -0.04 0.02 | -2.46 -2.47"]}, "curves_in_HSE06": {"columns": "x | Q in u½Å | the cell's energy in eV above its own minimum, of B_Al–v_Al(+1) | of B_Al–v_Al(0). Brackets mark a point that the curve leaves out, as one charge's electrons are changing their state there or before it, and a dash one that wasn't obtained.", "points": ["-2.98 | -2.83 | 2.594 | 4.113", "-2.18 | -2.06 | 1.396 | 2.633", "-1.42 | -1.34 | 0.598 | 1.536", "-0.68 | -0.65 | 0.139 | 0.751", "0.00 | 0.00 | 0.000 | 0.268", "0.25 | 0.24 | 0.019 | 0.152", "0.50 | 0.47 | 0.075 | 0.068", "0.75 | 0.71 | 0.169 | 0.017", "1.00 | 0.95 | 0.300 | 0.000", "1.72 | 1.63 | 0.878 | 0.145", "2.45 | 2.32 | 1.764 | 0.607", "3.19 | 3.02 | (2.696) | 1.405", "3.96 | 3.75 | – | 2.603"]}, "host_crystal": {"primitive_cell_Å": ["3.1071 0.0000 0.0000", "-1.5536 2.6908 0.0000", "0.0000 0.0000 4.9789"], "supercell_matrix": [[-4, 0, 0], [1, -2, 2], [2, 5, 0]], "nearest_image_Å": 12.4, "means_over_directions_in_r²SCAN": {"optical_permittivity": 4.24, "static_permittivity": 8.23, "mean_longitudinal_optical_phonon_meV": 113}, "masses_of_one_band_and_valley_in_HSE06": {"electron": {"density_of_states": 0.3, "harmonic_mean": 0.3}, "hole": {"density_of_states": 1.6, "harmonic_mean": 0.64}}}, "notes_on_the_results": {"notes_with_values_in_HSE06_unless_they_name_another_method": ["B_Al–v_Al(+1) has opposed moments, and may be a broken-symmetry stand-in for its true spin state.", "In the search for starts B_Al–v_Al(0) had another spin within 0.1 eV, so its spin is undecided.", "One carrier changes the net spin by only 1 μB, so no single capture joins the two charges' lowest states.", "In DD-r²SCAN and HISS B_Al–v_Al(0) changes its electronic state on the way to the conduction band, probably as its remaining hole hops to the carrier's atom. Its curve is extended from before that change."]}, "run_times": ["HSE06 relaxation and search for lower electronic states in our DFT code, 3 runs (159 atoms): 19 to 26 s each on one H100.", "HSE06 in our DFT code: both charges' relaxations, the points of both curves, and the searches for lower electronic states (159 atoms): 143 s on one H100.", "HSE06 relaxation of the perfect supercell, and band edges in the primitive cell, in our DFT code (160 atoms): 16 s on one H200.", "HSE06 electron–phonon couplings with the band edges in our DFT code (159 atoms): 113 s on one H100.", "DD-r²SCAN in our DFT code: both charges' relaxations, the points of both curves, and the searches for lower electronic states (159 atoms): 178 s on one H100.", "DD-r²SCAN relaxation of the perfect supercell, and band edges in the primitive cell, in our DFT code (160 atoms): 17 s on one H200.", "HISS in our DFT code: both charges' relaxations, the points of both curves, and the searches for lower electronic states (159 atoms): 184 s on one H100.", "HISS relaxation of the perfect supercell, and band edges in the primitive cell, in our DFT code (160 atoms): 34 s on one H200.", "r²SCAN in our DFT code: both charges' relaxations, the points of both curves, and the searches for lower electronic states (159 atoms): 631 s on 32 vCPUs (AMD EPYC 9755).", "r²SCAN relaxation of the perfect supercell, and band edges in the primitive cell, in our DFT code (160 atoms): 12 s on one H200."]}